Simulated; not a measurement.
{"formula": "Ti2Zn3", "space_group": "P4/m", "property": "altermagnetism and spin splitting", "method": {"name": "r²SCAN", "program": "dft", "known_error": "Its classing of a given order agreed with a second analysis for all 137 antiferromagnets in our tests, so it is as sure as the calculated order and structure."}, "notes": ["The remaining notes are on the crystal's structure and ground state.", "r²SCAN can give a metal moments that are too large, or that the real one lacks, and can choose the wrong order."], "caution": "The crystal's structure or ground state is in some doubt; see the notes after the results.", "values": {"is_altermagnet": false, "largest_spin_moment_within_a_sphere_μB": 0.75, "best_other_order_less_best_altermagnet_meV_per_magnetic_atom": -50}, "structure": {"cell": {"a": 6.232, "c": 3.896}, "sites": [["Ti", "4j", 0.2044, 0.3921, 0], ["Zn", "1a", 0, 0, 0], ["Zn", "1d", 0.5, 0.5, 0.5], ["Zn", "4k", 0.0948, 0.6999, 0.5]], "relaxed_in": "r²SCAN", "starting_structure": "a calculated one, made by putting other elements into a structure from the Materials Project or the Crystallography Open Database and relaxing it with the learned potential PET-OMat"}, "ground_state": {"method": "r²SCAN", "program": "dft", "energy_above_hull_meV_per_atom": 66, "magnetic_order": "antiferromagnetic"}, "notes_on_the_results": {"notes": ["In the calculated order, spins are parallel out to 2.77 Å, and opposed in all of the Ti–Ti pairs at 2.88 Å and in all at 3.90 Å. The real crystal's pattern can be another.", "It isn't an altermagnet, since a translation takes one spin's atoms to the other's, which makes the two spins' bands the same at every k-point. Of the orders that were searched, the best altermagnet lies 50 meV per Ti higher. That compares the best order of each sort on the structure and k-points of the search's rougher runs, and so leaves out what each gains by relaxing.", "The remaining notes are on the crystal's structure and ground state.", "Another structure of this formula, one from Alexandria in space group I4/mmm, lies 33 meV per atom below the crystal."]}}